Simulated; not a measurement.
{"formula": "Cu2CdO4", "space_group": "I4_1/amd", "property": "electronic permittivity and Born charges", "method": {"name": "HSE06 perturbation theory, with the ions held, on the structure from r²SCAN", "program": "dft", "known_error": "In our tests of HSE06 on 19 crystals without moments, the electronic permittivity was typically 2% from the measured one, and at worst 35% too low."}, "notes": ["The indices and the reflectance, at normal incidence, hold well below the gap and above the vibrations, and the polarisability is by Clausius and Mossotti's relation. A single permittivity is a mean over directions, and the single index and the reflectance follow from the mean electronic permittivity. The principal indices are listed lowest first, and the birefringence is their spread.", "Tensors have x along a and y in the plane of a and b, and a Born tensor is that of the atom at its site's listed position, with a row for each direction of the field.", "The structure's stability wasn't tested in HSE06.", "The remaining notes are on the crystal's structure and ground state.", "The gap of an oxide of Zn, Cd, In or tetravalent Sn in r²SCAN is often half the real one."], "caution": "Some of these results are doubtful; see the notes after them.", "values": {"electronic_permittivity": 5.53, "refractive_index": 2.35, "principal_refractive_indices": [1.813, 2.578, 2.578], "birefringence": 0.765, "reflectance_below_the_gap": 0.162, "electronic_polarisability_Å3_per_formula_unit": 12.3, "electronic_permittivity_tensor": [[6.65, 0, 0], [0, 6.65, 0], [0, 0, 3.29]], "born_charges_e": [{"site": "Cu", "mean": 2.26, "tensor": [[1.03, 0, 0], [0, 4.64, -0.48], [0, 0.12, 1.11]]}, {"site": "Cd", "mean": 2.55, "tensor": [[2.65, 0, 0], [0, 2.65, 0], [0, 0, 2.36]]}, {"site": "O", "mean": -1.77, "tensor": [[-2.68, 0, 0], [0, -1.48, -0.26], [0, -0.22, -1.15]]}]}, "structure": {"origin_choice": 2, "cell": {"a": 5.452, "c": 11.532}, "sites": [["Cu", "8c", 0, 0, 0], ["Cd", "4b", 0, 0.25, 0.375], ["O", "16h", 0, 0.0279, 0.7609]], "relaxed_in": "r²SCAN", "starting_structure": "a calculated one from the Alexandria database"}, "ground_state": {"method": "r²SCAN", "program": "dft", "energy_above_hull_meV_per_atom": 76, "magnetic_order": "none"}, "notes_on_the_results": {"notes": ["Where the gap without exact exchange is narrow or closed, as it is here, HSE06's electronic permittivity can be far off.", "The remaining notes are on the crystal's structure and ground state.", "The crystal lies 76 meV per atom above another structure of this formula, one from the Materials Project in space group I4_1/a."]}, "run_times": {"this_property": ["HSE06 single point (14 atoms, 75 k-points): 18 s on 16 vCPUs (AMD EPYC).", "HSE06 DFPT permittivity and Born charges with their ground state (14 atoms, 75 k-points, further k-points of its own for the field's response): 60 s on 32 vCPUs (AMD EPYC).", "Together these used 37 vCPU-minutes."]}}